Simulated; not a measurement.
{"subject": "A step of wet etching: the Si–Si bond of Si(SiH₃)F₂–SiH₃, attacked in water by F⁻, with 4 further water molecules", "context": "The cluster is a free molecule that stands for one site of silicon, with no lattice to hold it. The etchant is met in ammonium fluoride and buffered HF. Clusters and etchants are crossed systematically, so this needn't be a workable etch, and one step's rate isn't a film's etch rate.", "cluster_smiles": "F[Si:1](F)([SiH3])[SiH3:2]", "etchant_smiles": "[F-:3]", "numbered_atoms": "1 is the centre, 2 leaves it, and 3 or an atom like it attacks. Protons on N, O, S and halogens are free to move, so the names are of the starting forms.", "total_charge": -1, "method": {"search": "A learned potential (OrbMol-v2), with a correction for the solvent that we fitted to DFT, searched at random for the complexes, intermediates and saddles, with protons passing directly or by way of the other molecules. It kept only paths on which the named etchant breaks the named bond, though a water may bind the centre too, and which leave the cluster's other bonds whole. So an attack by another of the molecules, on another bond or on a capping group may be faster. Most of that search ran on a quicker network that we taught to copy the potential, which then refined the lowest. All structures are closed shells, so no path by way of radicals, or of the solid's own electrons and holes, was searched.", "structures_and_vibrations": "B3LYP-D4 in PySCF, in a C-PCM continuum of water with SMD's radii (but at least 2 Å for metals), then converged the lowest candidates, followed each saddle downhill to both its ends by relaxations in short steps, and gave the vibrations, by differences of its forces. Its basis is def2-SVP on H to F, and def2-TZVP on heavier atoms without the main groups' f functions, with diffuse functions on N, chalcogens and halogens. Every structure, vibration and energy here is from DFT or beyond. ", "energies": "Final energies are single points by PySCF, in the def2-TZVPD basis with density fitting, in SMD's continuum of water at 25 °C, with SMD18's radii for Br and I and at least 2 Å for each metal. Elements past Kr have def2's scalar-relativistic core potentials, and there is no other relativity, no spin–orbit coupling and no counterpoise correction. The second continuum is C-PCM, with 1.2 times the van der Waals radii (1.32 Å for H, and at least 2.4 Å for metals) and no surface tensions. The values in a vacuum are on the same structures. There most ions with two or more negative charges don't bind their last electrons, which only the basis holds in. CCSD(T) is a composite estimate of its basis limit in a vacuum, with ωB97M-V's solvation energy added: Hartree–Fock in quadruple zeta, MP2's correlation extrapolated from triple and quadruple zeta (both by PySCF), and Psi4's DLPNO-CCSD(T) less its local MP2 in triple zeta, with its normal cut-offs, but for a tight one on pairs and looser ones on triples. The bases are jun-cc-pV(n+d)Z for H, B to F and Al to Cl, cc-pwCVnZ for the d block, and aug-cc-pwCVnZ less its highest diffuse shell for the heavier p block, with core potentials from Cu on. The d block's outer cores and the heavier p block's d shells are correlated, and other cores are frozen. On 14 small reactions of ours, the local approximation was 0.014 eV (0.6% of their mean size) from canonical CCSD(T) on average, and at most 0.04 eV (3%), and bound every complex a little too weakly.", "charges_and_bond_orders": "Charges, Wiberg's bond orders (both in intrinsic atomic orbitals) and frontier levels are ωB97M-V's in SMD. Atoms are numbered by their lines in that point's own structure, and angles are in degrees.", "free_energies": "A free energy adds to each method's energy the zero-point and thermal terms of a rigid rotor and harmonic oscillator, with Grimme's free-rotor entropy for soft modes, at 1 mol/L. Each state is the lowest arrangement that was found for it, with no symmetry number or entropy of conformers, so values are for one bond. Changes of conformer and of hydrogen bonds, the moves of protons away from an intermediate's centre or within the reactants' and products' complexes, and a metal's uptake of water are all taken to be fast.", "barriers_and_rates": "The barrier is the largest rise in free energy along the path, from the separate reactants, their complex, or any intermediate that is reached before that rise's top. B3LYP-D4, with estimated thermal terms, judges which minima off the path are so reached. But where such a minimum seemed deep enough to raise the barrier, and its way in lay within about 30 kJ/mol of that top, ωB97M-V at 25 °C settles it for all methods. Every method's barrier is along the path that is lowest by ωB97M-V, which needn't be its own lowest. Rates are Eyring's, with no tunnelling or recrossing. The continuum is that of pure water at 25 °C at every temperature, which is a rough stand-in for a hot or concentrated bath, and its own entropy is counted in the energy. Bringing molecules together costs a gas's entropy here, so a barrier from the separate reactants probably grows too fast with temperature, by roughly 15 kJ/mol in 100 K, and these rates give no reliable activation energy."}, "known_errors": "These calculations missed their check against measurements, in every method. On 31 measured rates of molecules in water, ωB97M-V's barriers are 13 kJ/mol (17%) off on average, which is over a hundredfold in rate. It orders 49 of 53 clearly different pairs of molecules' rates rightly, but its differences are about as far off as the measured ones are large. Against 19 etch rates of Si, Ge and their compounds, each taken as one site's barrier, it's 27 kJ/mol (30%) off, and orders only 16 of 21 clear pairs rightly, so it doesn't predict selectivities. Its 22 activation energies are 30 kJ/mol (51%) too low on average. No molecule tested an oxidation, fluoride's attack on Si, or any bond of Si or Ge but Si–O, and nothing tested HfO₂, ZrO₂, a low-k film or any III–V compound but AlN. For Si–Si and Si–H bonds, ωB97M-V's barriers are 4 kJ/mol (5%) off on average against five etch rates of silicon, in baths with no oxidant. In our own tests, three new searches in place of the one, with an earlier and less thorough way of following them up, moved 102 barriers by 4 kJ/mol (6%) on average, 13 of them by over 10, and by at most 26. Converging and vibrating the structures again in a triple-zeta basis on every atom moved 21 smaller cases' barriers by 1.2 kJ/mol (1.4%) on average, and by at most 4. The forces leave out the grid's response. Adding it, on a finer grid, moved 34 structures' free energies by 0.3 kJ/mol on average (0.4% of a typical barrier), and by at most 3.", "separate_reactants": {"about": "The zero of every level is the cluster alone at 1 mol/L, and the etchant together with its waters at 1 mol/L, each in the continuum. The etchant's waters are arranged as in a further search, for forms with fewer hydrogen bonds, whose softer vibrations lower the free energy. ", "cluster": {"centre": "Si2", "centre's_charge": 1.17, "centre's_neighbours": [{"atoms": "Si2–Si5", "group": "SiH₃, which leaves", "length_ang": 2.356, "bond_order": 0.94, "charge": 0.35}, {"atoms": "Si2–F1", "group": "F", "length_ang": 1.63, "bond_order": 0.62, "charge": -0.58, "hydrogen_bonds_accepted": 0, "angle_from_the_leaving_atom": 108}, {"atoms": "Si2–F3", "group": "F", "length_ang": 1.63, "bond_order": 0.62, "charge": -0.58, "hydrogen_bonds_accepted": 0, "angle_from_the_leaving_atom": 108}, {"atoms": "Si2–Si4", "group": "SiH₃", "length_ang": 2.356, "bond_order": 0.94, "charge": 0.35, "angle_from_the_leaving_atom": 120}], "highest_filled_eV": -9.652, "lowest_empty_eV": 0.825}, "etchant_with_its_waters": {"molecules": "F⁻ + 4 H₂O", "highest_filled_eV": -11.175, "imaginary_modes_counted_as_real_per_cm": ["52i", "10i"]}}, "mechanism": "associative: the centre takes a new group, and the bond breaks afterwards", "lowest_path_found": [{"point": "the reactants' complex", "molecules": "Si₃H₆F₂ + F⁻ + 4 H₂O", "free_energy_at_25_C_kJ_per_mol": {"ωB97M-V": 37.7, "PBE0-D3(BJ)": 47.0, "r²SCAN-D4": 39.9, "LC-ωPBE-D3(BJ)": 44.3, "CCSD(T)": 49.6, "ωB97M-V in C-PCM": 31.7}, "energy_without_thermal_terms_by_ωB97M-V_kJ_per_mol": -41.9, "centre": "Si2", "centre's_charge": 1.15, "centre's_neighbours": [{"atoms": "Si2–Si5", "group": "SiH₃, which leaves", "length_ang": 2.341, "bond_order": 0.94, "charge": 0.36}, {"atoms": "Si2–F1", "group": "F", "length_ang": 1.651, "bond_order": 0.58, "charge": -0.61, "hydrogen_bonds_accepted": 0, "angle_from_the_leaving_atom": 106}, {"atoms": "Si2–F3", "group": "F", "length_ang": 1.647, "bond_order": 0.59, "charge": -0.6, "hydrogen_bonds_accepted": 0, "angle_from_the_leaving_atom": 107}, {"atoms": "Si2–Si4", "group": "SiH₃", "length_ang": 2.341, "bond_order": 0.94, "charge": 0.36, "angle_from_the_leaving_atom": 130}]}, {"point": "held point 1", "what": "No lower saddle was found for this part, in which Si2–F6 forms. In its place this is the structure relaxed with Si2–F6 held apart, from which DFT falls to the bonded side when it's let go.", "force_left_on_that_bond_eV_per_ang": 0.08, "free_energy_at_25_C_kJ_per_mol": {"ωB97M-V": 41.3, "PBE0-D3(BJ)": 50.7, "r²SCAN-D4": 41.9, "LC-ωPBE-D3(BJ)": 47.5, "CCSD(T)": 51.6, "ωB97M-V in C-PCM": 41.5}, "energy_without_thermal_terms_by_ωB97M-V_kJ_per_mol": -36.5, "centre": "Si2", "centre's_charge": 1.15, "centre's_neighbours": [{"atoms": "Si2–Si5", "group": "SiH₃, which leaves", "length_ang": 2.351, "bond_order": 0.94, "charge": 0.36}, {"atoms": "Si2–F1", "group": "F", "length_ang": 1.658, "bond_order": 0.57, "charge": -0.61, "hydrogen_bonds_accepted": 0, "angle_from_the_leaving_atom": 101}, {"atoms": "Si2–F3", "group": "F", "length_ang": 1.638, "bond_order": 0.6, "charge": -0.59, "hydrogen_bonds_accepted": 0, "angle_from_the_leaving_atom": 110}, {"atoms": "Si2–Si4", "group": "SiH₃", "length_ang": 2.349, "bond_order": 0.94, "charge": 0.36, "angle_from_the_leaving_atom": 130}, {"atoms": "Si2–F6", "group": "F", "length_ang": 3.277, "bond_order": 0, "charge": -0.68, "hydrogen_bonds_accepted": 3, "angle_from_the_leaving_atom": 67}], "other_imaginary_modes_counted_as_real_per_cm": ["24i"]}, {"point": "intermediate 1", "what": "an adduct", "molecules": "Si₃H₆F₃⁻ + 4 H₂O", "free_energy_at_25_C_kJ_per_mol": {"ωB97M-V": 2.9, "PBE0-D3(BJ)": 7.8, "r²SCAN-D4": 2.7, "LC-ωPBE-D3(BJ)": 12.4, "CCSD(T)": 13.1, "ωB97M-V in C-PCM": -2.1}, "energy_without_thermal_terms_by_ωB97M-V_kJ_per_mol": -82.0, "centre": "Si2", "centre's_charge": 1.22, "centre's_neighbours": [{"atoms": "Si2–Si5", "group": "SiH₃, which leaves", "length_ang": 2.355, "bond_order": 0.92, "charge": 0.3}, {"atoms": "Si2–F1", "group": "F", "length_ang": 1.744, "bond_order": 0.46, "charge": -0.66, "hydrogen_bonds_accepted": 0, "angle_from_the_leaving_atom": 89}, {"atoms": "Si2–F3", "group": "F", "length_ang": 1.672, "bond_order": 0.56, "charge": -0.59, "hydrogen_bonds_accepted": 1, "angle_from_the_leaving_atom": 117}, {"atoms": "Si2–Si4", "group": "SiH₃", "length_ang": 2.354, "bond_order": 0.92, "charge": 0.31, "angle_from_the_leaving_atom": 126}, {"atoms": "Si2–F6", "group": "F", "length_ang": 1.783, "bond_order": 0.42, "charge": -0.64, "hydrogen_bonds_accepted": 1, "angle_from_the_leaving_atom": 92}]}, {"point": "held point 2", "what": "No lower saddle was found for this part, in which Si2–Si5 breaks. In its place this is the structure relaxed with Si2–Si5 held apart, from which DFT falls to the bonded side when it's let go.", "force_left_on_that_bond_eV_per_ang": 0.03, "free_energy_at_25_C_kJ_per_mol": {"ωB97M-V": 59.2, "PBE0-D3(BJ)": 72.4, "r²SCAN-D4": 62.0, "LC-ωPBE-D3(BJ)": 88.4, "CCSD(T)": 72.3, "ωB97M-V in C-PCM": 49.3}, "energy_without_thermal_terms_by_ωB97M-V_kJ_per_mol": -18.0, "centre": "Si2", "centre's_charge": 1.64, "centre's_neighbours": [{"atoms": "Si2–Si5", "group": "SiH₃, which leaves", "length_ang": 3.819, "bond_order": 0.04, "charge": -0.3}, {"atoms": "Si2–F1", "group": "F", "length_ang": 1.606, "bond_order": 0.64, "charge": -0.57, "hydrogen_bonds_accepted": 0, "angle_from_the_leaving_atom": 71}, {"atoms": "Si2–F3", "group": "F", "length_ang": 1.625, "bond_order": 0.61, "charge": -0.59, "hydrogen_bonds_accepted": 0, "angle_from_the_leaving_atom": 86}, {"atoms": "Si2–Si4", "group": "SiH₃", "length_ang": 2.327, "bond_order": 0.94, "charge": 0.34, "angle_from_the_leaving_atom": 66}, {"atoms": "Si2–F6", "group": "F", "length_ang": 1.615, "bond_order": 0.63, "charge": -0.58, "hydrogen_bonds_accepted": 0, "angle_from_the_leaving_atom": 173}]}, {"point": "intermediate 2", "what": "an intermediate with the bond broken and a new group on the centre", "molecules": "Si₂H₃F₃ + SiH₃⁻ + 4 H₂O", "free_energy_at_25_C_kJ_per_mol": {"ωB97M-V": 57.1, "PBE0-D3(BJ)": 72.8, "r²SCAN-D4": 62.1, "LC-ωPBE-D3(BJ)": 87.4, "CCSD(T)": 68.2, "ωB97M-V in C-PCM": 48.3}, "energy_without_thermal_terms_by_ωB97M-V_kJ_per_mol": -17.4, "centre": "Si2", "centre's_charge": 1.65, "centre's_neighbours": [{"atoms": "Si2–Si5", "group": "SiH₃, which leaves", "length_ang": 4.03, "bond_order": 0, "charge": -0.28}, {"atoms": "Si2–F1", "group": "F", "length_ang": 1.602, "bond_order": 0.64, "charge": -0.57, "hydrogen_bonds_accepted": 0, "angle_from_the_leaving_atom": 62}, {"atoms": "Si2–F3", "group": "F", "length_ang": 1.619, "bond_order": 0.62, "charge": -0.59, "hydrogen_bonds_accepted": 0, "angle_from_the_leaving_atom": 93}, {"atoms": "Si2–Si4", "group": "SiH₃", "length_ang": 2.325, "bond_order": 0.94, "charge": 0.35, "angle_from_the_leaving_atom": 69}, {"atoms": "Si2–F6", "group": "F", "length_ang": 1.611, "bond_order": 0.63, "charge": -0.58, "hydrogen_bonds_accepted": 0, "angle_from_the_leaving_atom": 163}], "imaginary_modes_counted_as_real_per_cm": ["16i"]}, {"point": "saddle 1", "what": "Between the two ends of its descents, Si2–O8 forms, H19 moves from O10 to Si5 and H20 moves from O8 to O10.", "unstable_mode_per_cm": "1089i", "that_mode_mostly_changes": ["O10–H19", "Si5–H19"], "free_energy_at_25_C_kJ_per_mol": {"ωB97M-V": 64.4, "PBE0-D3(BJ)": 68.8, "r²SCAN-D4": 51.4, "LC-ωPBE-D3(BJ)": 82.9, "CCSD(T)": 79.4, "ωB97M-V in C-PCM": 55.7}, "energy_without_thermal_terms_by_ωB97M-V_kJ_per_mol": 2.1, "centre": "Si2", "centre's_charge": 1.65, "centre's_neighbours": [{"atoms": "Si2–Si5", "group": "SiH₃, which leaves", "length_ang": 4.292, "bond_order": 0, "charge": -0.08}, {"atoms": "Si2–F1", "group": "F", "length_ang": 1.631, "bond_order": 0.6, "charge": -0.59, "hydrogen_bonds_accepted": 0, "angle_from_the_leaving_atom": 59}, {"atoms": "Si2–F3", "group": "F", "length_ang": 1.685, "bond_order": 0.53, "charge": -0.63, "hydrogen_bonds_accepted": 0, "angle_from_the_leaving_atom": 102}, {"atoms": "Si2–Si4", "group": "SiH₃", "length_ang": 2.343, "bond_order": 0.91, "charge": 0.29, "angle_from_the_leaving_atom": 66}, {"atoms": "Si2–F6", "group": "F", "length_ang": 1.636, "bond_order": 0.6, "charge": -0.6, "hydrogen_bonds_accepted": 0, "angle_from_the_leaving_atom": 165}, {"atoms": "Si2–O8", "group": "OH₂", "length_ang": 1.929, "bond_order": 0.38, "charge": -0.73, "hydrogen_bonds_accepted": 1, "angle_from_the_leaving_atom": 80}], "other_changing_bonds": [{"atoms": "Si5–H19", "length_ang": 1.909, "bond_order": 0.48}, {"atoms": "O8–H20", "length_ang": 1.103, "bond_order": 0.53}, {"atoms": "O10–H19", "length_ang": 1.18, "bond_order": 0.45}, {"atoms": "O10–H20", "length_ang": 1.356, "bond_order": 0.31}]}, {"point": "the products' complex", "molecules": "Si₂H₄OF₃⁻ + SiH₄ + 3 H₂O", "free_energy_at_25_C_kJ_per_mol": {"ωB97M-V": -120.8, "PBE0-D3(BJ)": -93.3, "r²SCAN-D4": -112.5, "LC-ωPBE-D3(BJ)": -102.6, "CCSD(T)": -109.6, "ωB97M-V in C-PCM": -126.2}, "energy_without_thermal_terms_by_ωB97M-V_kJ_per_mol": -192.6, "centre": "Si2", "centre's_charge": 1.64, "centre's_neighbours": [{"atoms": "Si2–Si5", "group": "SiH₄, which leaves", "length_ang": 4.207, "bond_order": 0, "charge": 0.57}, {"atoms": "Si2–F1", "group": "F", "length_ang": 1.713, "bond_order": 0.49, "charge": -0.66, "hydrogen_bonds_accepted": 0}, {"atoms": "Si2–F3", "group": "F", "length_ang": 1.653, "bond_order": 0.58, "charge": -0.61, "hydrogen_bonds_accepted": 0}, {"atoms": "Si2–Si4", "group": "SiH₃", "length_ang": 2.349, "bond_order": 0.88, "charge": 0.25}, {"atoms": "Si2–F6", "group": "F", "length_ang": 1.776, "bond_order": 0.43, "charge": -0.64, "hydrogen_bonds_accepted": 1}, {"atoms": "Si2–O8", "group": "OH", "length_ang": 1.663, "bond_order": 0.72, "charge": -0.89, "hydrogen_bonds_accepted": 1}]}], "barrier": {"at_25_C_kJ_per_mol": {"ωB97M-V": 64.4, "PBE0-D3(BJ)": 72.8, "r²SCAN-D4": 62.1, "LC-ωPBE-D3(BJ)": 88.4, "CCSD(T)": 79.4, "ωB97M-V in C-PCM": 57.8}, "range_over_the_methods_kJ_per_mol": 30.6, "that_range_as_percent_of_ωB97M-V's_barrier": 48, "by_ωB97M-V_it_runs": "from the separate reactants to saddle 1", "its_parts_by_ωB97M-V_kJ_per_mol": {"energy_in_a_vacuum": -34.6, "the_continuum": 36.7, "zero_point_energy": -5.4, "thermal_enthalpy": -7.4, "minus_T_times_entropy": 75.1}, "the_same_rise_by_the_structures'_B3LYP-D4_kJ_per_mol": 89.7}, "rates": [{"celsius": 25, "barrier_by_ωB97M-V_kJ_per_mol": 64.4, "log10_of_the_rate_per_second_with_1_mol_per_L_of_etchant": {"ωB97M-V": 1.5, "PBE0-D3(BJ)": 0.0, "r²SCAN-D4": 1.9, "LC-ωPBE-D3(BJ)": -2.7, "CCSD(T)": -1.1, "ωB97M-V in C-PCM": 2.7}, "log10_of_the_dilute_rate_constant_from_the_separate_reactants_by_ωB97M-V_L_per_mol_s": 1.5}, {"celsius": 80, "barrier_by_ωB97M-V_kJ_per_mol": 77.4, "log10_of_the_rate_per_second_with_1_mol_per_L_of_etchant": {"ωB97M-V": 1.4, "PBE0-D3(BJ)": 0.3, "r²SCAN-D4": 1.9, "LC-ωPBE-D3(BJ)": -2.0, "CCSD(T)": -0.8, "ωB97M-V in C-PCM": 2.7}}], "net_reaction": {"about": "That bond's reaction with the neutral reagent, between separate molecules in the continuum with no explicit water, each at 1 mol/L but for water, which is pure. Against eight measured equilibria, ωB97M-V's net reactions are 28 kJ/mol (109%) too favourable for the four in which HF replaces a borate's OH, and 6 (47%) off on average for the rest. Against the NBS tables (Wagman et al., J. Phys. Chem. Ref. Data 11, Suppl. 2, 1982), ωB97M-V in SMD hydrates a lone HF 14 kJ/mol (43%) too weakly, and a water 4 kJ/mol (16%) too strongly, which by itself makes the side with HF too high.", "smiles": "F + F[Si](F)([SiH3])[SiH3] >> F[Si](F)(F)[SiH3] + [SiH4]", "free_energy_at_25_C_kJ_per_mol": {"ωB97M-V": -158.3, "PBE0-D3(BJ)": -135.7, "r²SCAN-D4": -154.2, "LC-ωPBE-D3(BJ)": -142.3, "CCSD(T)": -155.2, "ωB97M-V in C-PCM": -159.9}, "energy_without_thermal_terms_by_ωB97M-V_kJ_per_mol": -152.3}, "other_saddles_or_held_points": {"about": "These are the structures' own B3LYP-D4 energies, with no thermal terms, above the reactants' complex. None is on the paths above.", "list": [{"between": ["intermediate 1", "an adduct"], "is_a_saddle": true, "energy_kJ_per_mol": 8.6, "changing_bonds_ang": ["Si–O 2.38"]}, {"between": ["the products' complex", "an intermediate with the bond broken and a new group on the centre"], "is_a_saddle": true, "energy_kJ_per_mol": 31.8, "changing_bonds_ang": ["Si–H 2.09", "O–H 1.21", "O–H 1.08", "O–H 1.21"]}, {"between": ["intermediate 1", "a side reaction's product"], "is_a_saddle": true, "energy_kJ_per_mol": 40.1, "changing_bonds_ang": ["Si–F 2.37", "Si–F 2.65"]}, {"between": ["the products' complex", "an intermediate with the bond broken and a new group on the centre"], "is_a_saddle": true, "energy_kJ_per_mol": 40.1, "changing_bonds_ang": ["Si–H 2.16", "O–H 1.17", "O–H 1.25", "O–H 1.05"]}, {"between": ["an adduct", "an adduct"], "is_a_saddle": true, "energy_kJ_per_mol": 40.3, "changing_bonds_ang": ["O–H 1.47", "O–H 1.19", "O–H 1.23", "O–H 1.05"]}, {"between": ["an intermediate with the bond broken and a new group on the centre", "an adduct"], "is_a_saddle": true, "energy_kJ_per_mol": 56.8, "changing_bonds_ang": ["Si–Si 3.21", "O–H 1.46", "O–H 1.05"]}, {"between": ["an intermediate with the bond broken and a new group on the centre", "an adduct"], "is_a_saddle": true, "energy_kJ_per_mol": 58.1, "changing_bonds_ang": ["Si–Si 3.18"]}, {"between": ["the products' complex", "an adduct"], "is_a_saddle": true, "energy_kJ_per_mol": 64.0, "changing_bonds_ang": ["Si–Si 3.29", "Si–H 2.58"]}, {"between": ["an intermediate with the bond broken and a new group on the centre", "an adduct"], "is_a_saddle": true, "energy_kJ_per_mol": 65.9, "changing_bonds_ang": ["Si–Si 3.20"]}]}, "starts_in_the_search": 7392, "series": ["Si–SiH₃, with F or SiH₃ on the centre, in which what changes is the number of SiH₃ groups on the centre", "Si(SiH₃)–SiH₃, with H or F on the centre, in which what changes is the number of F groups on the centre", "Si(SiH₃)–SiH₃, with OH or F on the centre, in which what changes is the number of F groups on the centre", "MF₂ with two M′H₃ groups, one of which leaves, in which what changes is the elements M and M′", "Si(SiH₃)F₂–SiH₃ with each etchant"], "structures_ang": {"the separate cluster": ["F 0.910 0.989 1.767", "Si 0.670 0.075 0.439", "F 2.112 -0.649 0.212", "Si 0.292 1.518 -1.384", "Si -0.909 -1.588 0.980", "H 1.452 2.432 -1.536", "H -0.944 2.298 -1.127", "H 0.124 0.700 -2.611", "H -2.196 -0.929 1.316", "H -0.420 -2.374 2.141", "H -1.090 -2.474 -0.197"], "the reactants' complex": ["F 2.617 1.885 1.301", "Si 1.441 1.539 0.195", "F 1.474 2.952 -0.651", "Si -0.570 1.536 1.393", "Si 2.352 -0.111 -1.193", "F -1.671 -1.238 -1.335", "O 1.377 -0.872 1.719", "O -0.498 -2.506 0.576", "O -0.442 0.996 -1.710", "O -3.910 -0.408 -0.302", "H -0.295 1.778 2.836", "H -1.433 2.646 0.906", "H -1.318 0.267 1.262", "H 3.616 -0.625 -0.597", "H 2.688 0.481 -2.517", "H 1.435 -1.253 -1.406", "H 0.738 -1.511 1.310", "H 2.215 -1.354 1.781", "H -0.111 -3.302 0.183", "H -0.942 -2.027 -0.186", "H -1.121 1.678 -1.816", "H -0.942 0.137 -1.579", "H -3.049 -0.729 -0.689", "H -3.652 0.041 0.517"], "held point 1": ["F 2.002 1.367 -1.764", "Si 0.413 0.925 -1.590", "F -0.133 1.413 -3.056", "Si 0.569 -1.417 -1.522", "Si -0.305 2.436 0.063", "F 0.270 -0.444 1.384", "O -2.264 -0.765 1.027", "O -2.148 0.212 -1.520", "O 2.754 0.336 1.528", "O 0.805 -2.875 2.189", "H -0.573 -2.109 -0.891", "H 0.644 -1.867 -2.944", "H 1.838 -1.821 -0.867", "H -0.632 3.710 -0.639", "H 0.818 2.714 0.995", "H -1.497 2.015 0.829", "H -2.722 -0.168 1.636", "H -1.289 -0.625 1.208", "H -2.759 0.953 -1.642", "H -2.313 -0.118 -0.600", "H 1.798 0.067 1.466", "H 2.752 1.287 1.350", "H 0.612 -1.957 1.859", "H 1.359 -3.272 1.502"], "intermediate 1": ["F 2.458 -1.154 1.598", "Si 1.163 -1.364 0.449", "F 0.066 -1.318 1.710", "Si 1.909 -3.492 -0.230", "Si 1.756 0.694 -0.530", "F -0.212 -1.579 -0.665", "O -1.154 2.963 1.135", "O -2.133 0.479 1.766", "O -2.480 -0.060 -0.928", "O -1.721 2.554 -1.534", "H 0.843 -4.516 -0.032", "H 2.222 -3.479 -1.688", "H 3.129 -3.975 0.475", "H 0.936 1.096 -1.705", "H 3.177 0.644 -0.982", "H 1.670 1.796 0.472", "H -0.194 2.958 1.270", "H -1.459 2.072 1.445", "H -1.384 -0.121 1.934", "H -2.383 0.268 0.832", "H -1.660 -0.597 -0.933", "H -2.204 0.835 -1.237", "H -1.464 2.775 -0.604", "H -0.882 2.522 -2.019"], "held point 2": ["F -0.739 -1.108 -2.427", "Si -1.538 -1.509 -1.093", "F -1.650 -3.120 -1.274", "Si -0.861 -1.154 1.105", "Si 2.184 -2.132 -0.511", "F -3.065 -1.065 -1.374", "O -1.281 2.838 1.244", "O -1.336 1.145 -0.936", "O 1.484 2.661 1.233", "O 1.346 1.143 -1.120", "H 0.008 0.015 1.303", "H -2.138 -0.935 1.847", "H -0.243 -2.400 1.616", "H 2.840 -2.553 0.804", "H 1.481 -3.460 -0.790", "H 3.398 -2.390 -1.407", "H -1.419 2.227 0.480", "H -1.695 2.392 1.999", "H 1.552 0.190 -0.906", "H -1.761 1.516 -1.724", "H 1.770 2.116 1.981", "H 0.504 2.738 1.335", "H 1.512 1.636 -0.283", "H -0.353 1.207 -1.104"], "intermediate 2": ["F -0.836 -0.983 -0.944", "Si -1.554 -1.362 0.438", "F -1.769 -2.959 0.276", "Si -0.587 -0.920 2.506", "Si 2.460 -1.653 0.240", "F -3.063 -0.817 0.304", "O -2.183 1.959 -2.036", "O -1.147 1.332 0.523", "O 0.446 1.681 -3.029", "O 1.403 1.407 -0.452", "H 0.681 -0.179 2.370", "H -1.576 -0.123 3.275", "H -0.365 -2.212 3.202", "H 3.328 -2.015 1.446", "H 1.214 -2.415 0.704", "H 2.988 -2.746 -0.692", "H -1.958 1.766 -1.102", "H -1.318 1.863 -2.490", "H 1.822 0.501 -0.268", "H -0.200 1.461 0.263", "H 0.858 1.561 -2.139", "H 0.605 0.845 -3.491", "H 2.058 2.057 -0.152", "H -1.310 1.951 1.250"], "saddle 1": ["F -1.077 -1.239 -0.828", "Si -1.742 -0.932 0.629", "F -2.314 -2.510 0.769", "Si -0.595 -0.975 2.671", "Si 2.486 -1.542 0.214", "F -3.261 -0.326 0.574", "O -2.032 1.749 -2.393", "O -1.173 0.878 0.279", "O 0.683 1.541 -3.104", "O 1.160 1.170 -0.429", "H -0.322 -2.360 3.130", "H 0.674 -0.210 2.620", "H -1.477 -0.322 3.681", "H 3.576 -1.635 1.265", "H 1.498 -2.542 0.782", "H 3.109 -2.385 -0.882", "H -1.910 1.481 -1.463", "H -1.116 1.718 -2.750", "H 1.722 0.160 -0.194", "H -0.118 1.046 0.006", "H 0.952 1.455 -2.156", "H 1.095 2.363 -3.409", "H 1.629 1.856 0.075", "H -1.447 1.560 0.915"], "the products' complex": ["F -2.154 0.675 -1.838", "Si -0.469 0.368 -1.840", "F -0.328 1.166 -3.280", "Si -0.774 -1.961 -1.834", "Si -0.828 -0.803 2.185", "F 1.273 0.037 -1.934", "O -2.114 2.823 0.836", "O -0.272 1.317 -0.488", "O 2.123 1.646 0.822", "O 2.970 -0.848 -0.028", "H -0.377 -2.528 -3.157", "H -2.171 -2.408 -1.577", "H 0.094 -2.621 -0.819", "H 0.533 -1.094 1.680", "H -1.128 -1.716 3.318", "H -0.902 0.599 2.665", "H -1.825 -1.023 1.112", "H -1.466 2.255 0.351", "H 0.625 1.412 -0.086", "H 2.523 0.757 0.676", "H -2.133 2.454 1.731", "H 1.925 1.682 1.770", "H 2.352 -0.664 -0.768", "H 2.522 -1.525 0.502"]}, "run_times": ["search by a learned potential (OrbMol-v2) plus a model of solvation (24 atoms): 608 s on 32 vCPUs (Intel Xeon).", "convergence of saddles, with the descents to their ends, by B3LYP-D4 in C-PCM water, in PySCF, 12 runs (24 atoms): 297 to 886 s each on 8 vCPUs (AMD EPYC, Intel Xeon).", "relaxation of the lowest candidates by B3LYP-D4 in C-PCM water, in PySCF, 4 runs (24 atoms): 268 to 442 s each on 8 vCPUs (AMD EPYC, Intel Xeon).", "vibrations by B3LYP-D4 in C-PCM water, in PySCF, 7 runs (24 atoms): 463 to 691 s each on 16 vCPUs (AMD EPYC, Intel Xeon).", "def2-TZVPD single points in PySCF, in four functionals in SMD water, and in ωB97M-V also in C-PCM and a vacuum, 15 runs (2 to 24 atoms): 11 to 907 s each on 4 vCPUs (AMD EPYC).", "search by a learned potential (OrbMol-v2) plus a model of solvation, 2 runs (11 to 13 atoms): 17 to 417 s each on 16 vCPUs (AMD EPYC).", "relaxation of the lowest candidates by B3LYP-D4 in C-PCM water, in PySCF, 5 runs (2 to 13 atoms): 12 to 125 s each on 4 vCPUs (AMD EPYC).", "vibrations by B3LYP-D4 in C-PCM water, in PySCF, 5 runs (2 to 13 atoms): 7 to 176 s each on 4 vCPUs (AMD EPYC, Intel Xeon).", "search by a learned potential (OrbMol-v2) plus a model of solvation, 3 runs (2 to 8 atoms): 11 to 22 s each on 4 vCPUs (AMD EPYC)."]}